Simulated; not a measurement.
{"formula": "Sc4GeSe2S", "space_group": "P2/m", "property": "orbital make-up of the electronic states", "method": {"name": "r²SCAN, with Löwdin's projections of the states", "program": "our DFT code", "known_error": "In our tests on 61 crystals, our DFT code and VASP agreed within 0.05 eV on a centre and 1 point on a share nine times in ten, but another choice of orbitals often changes a share by 10 to 60% of itself, and typically moves a centre by 0.1 eV, or by 0.3 for an early metal's d and 0.7 for a metal's p."}, "notes": ["Our DFT code projects the states on free atoms' orbitals, made orthogonal by Löwdin's method, and our own script averages over energy, so counts and shares are approximate.", "A shell's centre is the mean energy of the middle 80% of its filled states, over all its element's atoms, and its marks are the means around their 10% and 90% points. Its count includes its share of the bonds, so a formally empty shell has one too.", "Energies are from the Fermi level, and states are counted down to −17 eV. A shell may have gaps between its marks, so its centre is a mean and needn't be a level. Weight in a distant band can pull a mark far out, and the centre too.", "Densities of states are of both spins, and are converged to about 5%, except beside narrow peaks and in dips. Those at the Fermi level are averaged over about 0.1 eV, so beside a steep edge they take in its tail.", "The rest of the states lies in shells that aren't named, such as most elements' outer s, or in no orbital, as between the atoms. Most metals' empty p shells aren't projected on, so their neighbours' counts and shares take in part of that weight.", "The d shell of Sc is wide enough to take in part of the neighbours' states, so its weight in the filled states and at the Fermi level can be too high.", "These states are calculated without spin–orbit coupling, which would split Se 4p."], "values": {"filled_shells": {"Sc 3d": {"electrons_per_atom": 1.9, "centre_eV": -3.15, "lower_mark_eV": null, "upper_mark_eV": -0.3}, "Ge 4s": {"electrons_per_atom": 1.4, "centre_eV": -8.98, "lower_mark_eV": -9.4, "upper_mark_eV": -7.2}, "Ge 4p": {"electrons_per_atom": 3.4, "centre_eV": -2.36, "lower_mark_eV": -4.7, "upper_mark_eV": -1.5}, "Se 4p": {"electrons_per_atom": 4.8, "centre_eV": -4.81, "lower_mark_eV": -6.2, "upper_mark_eV": -3.5}, "S 3p": {"electrons_per_atom": 4.8, "centre_eV": -5.47, "lower_mark_eV": -6.5, "upper_mark_eV": -4.3}}, "states_at_the_fermi_level_per_eV_per_atom": 0.38, "mean_states_per_eV_per_atom_in_ranges_from_the_fermi_level": {"−1.5 to 0 eV": 0.21, "−0.3 to 0 eV": 0.36, "0 to 0.3 eV": 0.43, "0 to 1.5 eV": 0.84}, "shares_at_the_fermi_level_percent": {"Sc 3d": 85, "Se 4p": 4, "Ge 4p": 3, "S 3p": 1, "the rest": 6}, "states_at_the_fermi_level_per_eV_per_atom_of_its_element": {"Sc 3d": 0.64, "Ge 4s": 0.003, "Ge 4p": 0.087, "Se 4p": 0.064, "S 3p": 0.039}}, "structure": {"cell": {"a": 6.613, "b": 3.819, "c": 6.692, "beta": 109.29}, "sites": [["Sc", "2m", 0.2563, 0, 0.7708], ["Sc", "2n", 0.2438, 0.5, 0.2343], ["Ge", "1a", 0, 0, 0], ["Se", "1f", 0, 0.5, 0.5], ["Se", "1g", 0.5, 0, 0.5], ["S", "1e", 0.5, 0.5, 0]], "relaxed_in": "r²SCAN", "starting_structure": "a calculated one from the Alexandria database"}, "ground_state": {"method": "r²SCAN", "program": "our DFT code", "energy_above_hull_meV_per_atom": 13, "magnetic_order": "none"}, "notes_on_the_results": {"notes": ["Part of Sc 3d lies far down, among the s bands, which pull its lower mark down to −8.4 eV, so that isn't given as a value.", "Within 1.5 eV of the Fermi level the density of states, per eV and atom and averaged over about 0.1 eV, is highest (1.64) at the upper end of that range. Within 1.5 eV of the Fermi level it is lowest (0.095) at −1.00 eV."]}, "run_times": {"this_property": ["Our DFT code, r²SCAN single point with density of states (8 atoms, 324 k-points, 2,057-point k-mesh for the density of states): 31 s on 16 vCPUs (AMD EPYC)."]}}